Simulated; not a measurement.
{"formula": "LiGaBr4", "space_group": "P2_1/c", "property": "relaxed structure and formation energy", "method": {"name": "r²SCAN+rVV10", "program": "dft", "known_error": "On compounds with a large volume per atom in our tests, it missed measured formation enthalpies by 0.06 eV per atom and volumes by 1.7% on average. Its competing phases and elements may have used any of our builds. Put on one zero, their energies agreed within 0.13 meV per atom in nine of ten, but about one magnetic run in fifty ended in another state."}, "notes": ["A learned potential took the relaxation's first steps, and DFT finished it. No distortion of lower symmetry was looked for, except any that an order of spins or orbitals brings, so the crystal may be unstable against one.", "The hull is built from a list of measured and predicted phases of these elements, in the same method. Most of those were relaxed by a learned potential and then loosely by DFT, which in a few left the potential's cell as it was.", "A label such as Br1 counts that element's sites, in the structure's order.", "The formation energy is relative to bcc Li, α-Ga and solid Br₂.", "The gap of a halide in r²SCAN+rVV10 is typically 25 to 35% too narrow, by our tests."], "values": {"formation_energy_eV_per_atom": -1.222, "energy_above_hull_meV_per_atom": 0, "cohesive_energy_eV_per_atom": 2.99, "band_gap_eV": 3.98, "gap_is_direct": true, "least_direct_gap_eV": 3.98, "density_g_per_cm3": 3.93, "volume_Å3_per_atom": 27.89, "magnetic_order": "none", "dimensions_of_bonding": 3, "is_polar": false, "nearest_neighbours_Å": {"Ga–Br": 2.32, "Li–Br": 2.62}, "neighbours": {"Li": "6 Br at 2.62 to 2.83 Å [LiBr₆ octahedron, angles 82 to 100°]", "Ga": "4 Br (1 at 2.32, 1 at 2.33 and 2 at 2.36 Å) [GaBr₄ tetrahedron, angles 103 to 114°]", "Br1": "1 Ga at 2.36 Å and 2 Li at 2.79 and 2.83 Å", "Br2": "1 Ga at 2.36 Å and 2 Li at 2.81 and 2.82 Å", "Br3": "1 Ga at 2.33 Å and 1 Li at 2.62 Å", "Br4": "1 Ga at 2.32 Å and 1 Li at 2.67 Å"}, "shortest_distances_of_other_pairs_Å": {"Li–Ga": 3.39}, "lowest_mixture_of_other_formulas": [{"formula": "GaBr3", "space_group": "P2_1/c", "share_of_atoms": 0.667, "formation_energy_eV_per_atom": -0.912, "structure_is_from": "the Materials Project"}, {"formula": "LiBr", "space_group": "Fm-3m", "share_of_atoms": 0.333, "formation_energy_eV_per_atom": -1.736, "structure_is_from": "the Materials Project"}], "energy_above_that_mixture_meV_per_atom": -36}, "structure": {"cell": {"a": 7.38, "b": 6.736, "c": 13.48, "beta": 92.85}, "sites": [["Li", "4e", 0.1482, 0.0088, 0.3733], ["Ga", "4e", 0.2984, 0.1772, 0.5998], ["Br", "4e", 0.0632, 0.1745, 0.187], ["Br", "4e", 0.1892, 0.6474, 0.067], ["Br", "4e", 0.3122, 0.1726, 0.945], ["Br", "4e", 0.4315, 0.6867, 0.8052]], "relaxed_in": "r²SCAN+rVV10", "before_relaxation": {"source": "a calculated one from the Materials Project", "space_group": "P2_1/c", "cell": {"a": 7.449, "b": 6.976, "c": 13.711, "beta": 92.95}, "sites": [["Li", "4e", 0.1487, 0.0096, 0.3765], ["Ga", "4e", 0.2976, 0.1721, 0.602], ["Br", "4e", 0.0668, 0.1858, 0.1896], ["Br", "4e", 0.1878, 0.6405, 0.0673], ["Br", "4e", 0.3107, 0.1818, 0.9497], ["Br", "4e", 0.4323, 0.6769, 0.806]]}}, "measured": ["The measured activation energy for migration of its Li atoms is 0.352 ± 0.064 eV, as the activation energy of local diffusion, from 100 to 400 K, by muon-spin spectroscopy, on a powder (Flores-González et al., Chemical Science, 2025)."], "notes_on_the_results": {"notes": ["Through its 6 Br, Li shares edges with 1 Li and 2 Ga, and corners with 2 Li (Li–Br–Li 132°) and 2 Ga. Through its 4 Br, Ga shares edges with 2 Li, and corners with 2 Li.", "Another structure of this formula, one from OQMD in space group I-4, lies 8 meV per atom above the crystal.", "No moments survive from a start with parallel spins.", "The band gap is direct, at Γ."]}, "run_times": {"relaxation_and_ground_state": ["The learned potential PET-MAD, first guess at the structure, which DFT may not use (24 atoms): 21 s on 4 vCPUs (Intel Xeon).", "r²SCAN+rVV10 single point, 2 runs (24 atoms): 10 s (18 k-points, spin-polarised) and 10 s (60 k-points) on 16 vCPUs (AMD EPYC).", "r²SCAN+rVV10 relaxation (24 atoms, 18 k-points, 6 steps): 13 s on 16 vCPUs (AMD EPYC).", "r²SCAN+rVV10 single point with band energies, 4 runs (24 atoms, 18 k-points): from 8 s (bands at 10 k-points) to 19 s (bands at 66 k-points) on 16 vCPUs (AMD EPYC), summing to 46 s.", "Together these used 22 vCPU-minutes."]}}